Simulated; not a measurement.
{"formula": "ScPtGaGe", "space_group": "Cmc2_1", "property": "relaxed structure and formation energy", "method": {"name": "r²SCAN", "program": "dft", "known_error": "On alloys and other crystals with few anions or none in our tests, it missed measured formation enthalpies by 0.05 eV per atom and volumes by 1.5% on average. Its competing phases and elements may have used any of our builds. Put on one zero, their energies agreed within 0.13 meV per atom in nine of ten, but about one magnetic run in fifty ended in another state."}, "notes": ["A learned potential took the relaxation's first steps, and DFT finished it. No distortion of lower symmetry was looked for, except any that an order of spins or orbitals brings, so the crystal may be unstable against one.", "The values with spin–orbit coupling rest on a further run, with no atom moved. All the others leave it out.", "The hull is built from a list of measured and predicted phases of these elements, in the same method. Most of those were relaxed by a learned potential and then loosely by DFT, which in a few left the potential's cell as it was.", "In our tests the cohesive energies of 22 transition metals missed by 0.4 eV per atom on average, and a compound carries its elements' errors in proportion.", "The states at the Fermi level are averaged over about 0.1 eV.", "The formation energy is relative to hcp Sc (ferromagnetic in r²SCAN, unlike the real metal; the moments lower that metal by about 40 meV per Sc atom), fcc Pt, α-Ga and diamond Ge.", "Our list of phases has no other structure of this formula, so none was compared."], "structure": {"cell": {"a": 4.222, "b": 9.851, "c": 6.506}, "sites": [["Sc", "4a", 0, 0.0832, 0], ["Pt", "4a", 0, 0.2025, 0.4995], ["Ga", "4a", 0, 0.3746, 0.2037], ["Ge", "4a", 0, 0.3739, 0.7945]], "relaxed_in": "r²SCAN", "before_relaxation": {"source": "a calculated one from the Open Quantum Materials Database", "space_group": "Cmc2_1", "cell": {"a": 4.249, "b": 9.927, "c": 6.55}, "sites": [["Sc", "4a", 0, 0.083, 0], ["Pt", "4a", 0, 0.2011, 0.4986], ["Ga", "4a", 0, 0.3742, 0.204], ["Ge", "4a", 0, 0.3736, 0.7928]]}}, "values": {"formation_energy_eV_per_atom": -0.841, "energy_above_hull_meV_per_atom": 67, "cohesive_energy_eV_per_atom": 4.95, "band_gap_eV": 0.0, "states_at_fermi_level_per_eV_per_atom": 0.41, "unenhanced_sommerfeld_coefficient_mJ_per_K2_per_mol_of_atoms": 0.96, "density_g_per_cm3": 9.39, "volume_Å3_per_atom": 16.91, "magnetic_order": "none", "formation_energy_with_spin_orbit_eV_per_atom": -0.832, "band_gap_with_spin_orbit_eV": 0.0, "states_at_fermi_level_with_spin_orbit_per_eV_per_atom": 0.41, "dimensions_of_bonding": 3, "is_polar": true, "nearest_neighbours_Å": {"Ga–Ge": 2.55, "Pt–Ge": 2.56, "Sc–Pt": 2.81}, "neighbours": {"Sc": "3 Pt (1 at 2.81 and 2 at 2.99 Å), 5 Ge (2 at 2.88, 1 at 3.16 and 2 at 3.24 Å), 5 Ga (2 at 2.89, 1 at 3.16 and 2 at 3.23 Å) and 2 Sc at 3.64 Å [2 more Pt at 3.46 Å]", "Pt": "3 Ge (1 at 2.56 and 2 at 2.61 Å), 3 Ga (1 at 2.57 and 2 at 2.61 Å) and 3 Sc (1 at 2.81 and 2 at 2.99 Å)", "Ga": "2 Ge at 2.55 and 2.66 Å, 3 Pt (1 at 2.57 and 2 at 2.61 Å) and 5 Sc (2 at 2.89, 1 at 3.16 and 2 at 3.23 Å)", "Ge": "2 Ga at 2.55 and 2.66 Å, 3 Pt (1 at 2.56 and 2 at 2.61 Å) and 5 Sc (2 at 2.88, 1 at 3.16 and 2 at 3.24 Å)"}, "shortest_distances_of_other_pairs_Å": {"Pt–Pt": 3.99}, "lowest_mixture_of_other_formulas": [{"formula": "ScPtGa2", "space_group": "Cmcm", "share_of_atoms": 0.5, "formation_energy_eV_per_atom": -0.954, "structure_is_by_analogy": true}, {"formula": "ScPtGe", "space_group": "Pnma", "share_of_atoms": 0.375, "formation_energy_eV_per_atom": -1.149, "structure_is_from": "the Materials Project"}, {"formula": "Ge", "share_of_atoms": 0.125}], "energy_above_that_mixture_meV_per_atom": 67}, "notes_on_the_results": {"notes": ["No lower state came from starting with parallel or opposed spins."]}, "run_times": {"relaxation_and_ground_state": ["The learned potential PET-MAD, first guess at the structure, which DFT may not use (8 atoms): 9 s on 4 vCPUs (AMD EPYC).", "r²SCAN single point, 8 runs (8 atoms): from 11 s (288 k-points, light settings) to 37 s (240 k-points, spin-polarised, light settings) on 4 vCPUs (Intel Xeon), summing to 3.4 min.", "r²SCAN single point, 4 runs (16 atoms, spin-polarised, light settings): from 14 s to 30 s (both of those: 144 k-points) on 16 vCPUs, summing to 89 s.", "r²SCAN relaxation, 2 runs (8 atoms): 10 s (300 k-points, 6 steps) and 15 s (648 k-points, 4 steps) on 16 vCPUs (Intel Xeon).", "r²SCAN single point with band energies (8 atoms, 320 k-points, bands at 261 k-points): 12 s on 16 vCPUs (Intel Xeon).", "r²SCAN single point with density of states (8 atoms, 162 k-points, 1,296-point k-mesh for the density of states): 15 s on 16 vCPUs (Intel Xeon).", "r²SCAN+SOC single point with density of states (8 atoms, 162 k-points, 1,296-point k-mesh for the density of states): 29 s on 16 vCPUs (Intel Xeon).", "Together these used 60 vCPU-minutes."]}}